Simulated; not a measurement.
{"formula": "Cd2GeSiP4", "space_group": "I-4", "property": "point defect", "of": {"defect": "As on Si's site"}, "method": {"name": "r²SCAN supercell at one k-point, searched from several starting structures in PBEsol, corrected for its size, and set against HSE06's band edges", "program": "VASP 6.6.1, with our DFT code for the band edges and the permittivity, and pydefect 0.10.1 for the correction", "known_error": "Twenty donors' levels were 0.15 eV from measured ones on average, but the seven deeper than 0.1 eV were 0.4 off and the worst 1.4; formation energies were 0.5 eV off for Schottky and Frenkel pairs, nearly all in halides, and a like calculation of neutral oxygen vacancies was 0.8 eV off."}, "notes": ["Charges from +1 to −1 were calculated, in a supercell of 48 atoms whose images lie 10.5 Å apart. There, at one mean-value k-point, away from Γ, VASP relaxed eleven defect structures with PBEsol, and then, with r²SCAN, the best at each charge that the defect held. A relaxation stops, often at its first step in the second functional, once it is predicted to gain under 4 meV more in the first or 8 meV in the second, and that gain is counted. One that runs out of steps may have up to 50 meV left. The size correction (after Kumagai and Oba) uses a static permittivity of 12.5 to 12.8 by axis.", "Only the nearest neighbours are listed, so longer bonds may be left out.", "The remaining notes are on the crystal's structure and ground state.", "The gap in r²SCAN is typically 20 to 30% too narrow, by our tests."], "caution": "Some of these results are doubtful; see the notes after them.", "structure": {"cell": {"a": 5.728, "c": 10.65}, "sites": [["Cd", "2a", 0, 0, 0], ["Cd", "2c", 0, 0.5, 0.25], ["Ge", "2b", 0, 0, 0.5], ["Si", "2d", 0, 0.5, 0.75], ["P", "8g", 0.2101, 0.2561, 0.628]], "relaxed_in": "r²SCAN", "starting_structure": "a calculated one from the Open Quantum Materials Database"}, "values": {"host_band_gap_eV": 2.08, "stable_charges": [1, 0, -1], "transition_levels": [{"charges": "+1/0", "above_valence_band_eV": 1.38, "below_conduction_band_eV": 0.7}, {"charges": "0/-1", "above_valence_band_eV": 1.65, "below_conduction_band_eV": 0.43}], "formation_energy_with_fermi_level_at_valence_band_top_eV": {"+1": 0.26, "0": 1.64, "-1": 3.29}, "formation_energy_with_fermi_level_in_mid_gap_eV": 1.3, "growth_for_these_energies": {"favours_the_defect": "most", "chemical_potentials_from_elements_at_0_K_eV": {"As": -0.06, "Si": -0.55}, "in_equilibrium_with": ["solid CdGeP₂ from the Materials Project", "solid GeAs₂ from the Materials Project", "solid CdP₂ from the Materials Project"]}, "unpaired_electrons": {"+1": 0, "0": 1, "-1": 0}, "capture_of_a_carrier": {"charge_before": 0, "captures": "hole", "zero_phonon_line_eV": 1.38, "relaxation_energy_eV": 0.21, "mean_phonon_energy_meV": 34, "huang_rhys_factor": 6.3, "classical_barrier_to_nonradiative_capture_eV": 1.59, "emission_peak_if_radiative_eV": 1.17, "emission_width_at_300_K_eV": 0.26}}, "ground_state": {"method": "r²SCAN", "program": "our DFT code", "energy_above_hull_meV_per_atom": 0, "magnetic_order": "none"}, "notes_on_the_results": {"notes": ["Aligned by the mean electrostatic potential, HSE06's valence-band top lies 0.28 eV below r²SCAN's, and its conduction-band bottom 0.18 eV above r²SCAN's, whose gap is 1.63 eV with the supercell's settings. Unless it is said below, a deep level stays put while those edges move, so its depth changes by that edge's shift.", "At a charge of +1, it has 4 P at 2.33 Å, where Si had 4 P at 2.26 Å. At a charge of 0, with one unpaired electron and 77% of the atoms' spin on four P and one As, it has 4 P at 2.40 Å, where Si had 4 P at 2.26 Å. At a charge of −1, it has 4 P at 2.38 to 2.51 Å, where Si had 4 P at 2.26 Å, and lies 0.3 Å off the site.", "At a charge of 0 the defect can capture a hole from the valence-band top, which frees 1.38 eV. The atoms then move, by 2.0 amu^½ Å in mass-weighted distance, and give 0.21 eV to phonons, so the emission peaks at 1.17 eV. Of that relaxation, 0.04 eV is the correction for the cell's size, mostly for the ions' polarisation beyond it. The motion and its forces are only those within the cell. By the forces that set off that motion, the phonons' mean energy is 34 meV, and so the Huang–Rhys factor is 6.3. That makes the band 0.20 eV wide at half its height in the cold, and 0.26 eV at 300 K. The two states' parabolas cross 1.6 eV up, which is the classical barrier to capture without light. Any error in HSE06's gap passes into these energies. Stiff modes rule the phonons' mean energy, so the Huang–Rhys factor is a lower bound. In our tests in GaN, this method's emission peaks were 0.15 to 0.9 eV too low.", "These further numbers aren't settled. At a charge of 0 the search for a trapped electron found one that is bound by 0.72 eV, but only 20% of it lies on its leading atom. The distortion that traps the electron costs 0.22 eV, so that its light would peak at 1.14 eV."]}, "run_times": {"this_property": ["Our DFT code, r²SCAN single point (8 atoms, 4×4×4 k-mesh): 10 s on 4 vCPUs (AMD EPYC).", "Our DFT code, HSE06 single point with band energies (8 atoms, 4×4×4 k-mesh, bands at 1 k-point): 28 s on 16 vCPUs (AMD EPYC).", "Our DFT code, r²SCAN single point with band energies (8 atoms, 5×5×5 k-mesh, bands at 4 k-points): 7 s on 4 vCPUs (AMD EPYC).", "Our DFT code, r²SCAN DFPT Γ-point phonons, permittivity and Born charges with their ground state (8 atoms, 5×5×5 k-mesh, further k-points of its own for the field's response): 30 s on 16 vCPUs (AMD EPYC).", "pydefect, finite-size charge corrections, 16 runs: 2 to 3 s each on 4 vCPUs, summing to 33 s.", "Its runs, timed or not, include those on the perfect crystal, and any on an element, but not those behind its hull of competing phases."]}}